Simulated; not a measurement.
{"series": "Ta(CH3)Cl* → Ta(CH3)* + Cl*, on the clean faces of conductors", "what_changes": "the face", "about": "These values are gathered from the members' own records, and the series may have further members that aren't given here. A pair of members is compared in the methods that have both. The methods disagree on it if two put it in opposite orders, each by more than any stated margin, and it's otherwise too close to tell if one is within that margin. Signs are counted likewise. A percentage is null where the mean size is within the margin. Agreement between methods doesn't show that they're right.", "quantities": [{"quantity": "the reaction's energy, in eV", "methods_and_checks": ["Plane-wave PAW DFT. rev-vdW-DF2 made the structures and vibrations, from starts that learned potentials proposed, and r²SCAN+rVV10, optB88-vdW and RPBE are single points on those structures. optB88-vdW is close kin to rev-vdW-DF2, so their agreement shows little, and RPBE has no dispersion, so it binds large fragments too weakly. A star marks what is adsorbed. Each fragment is alone in its cell on a clean face, where a film that grows is crowded and rough. Energies are electronic, with no zero-point energy unless they say so. Against 9 binding energies of H, O and small molecules on Ru, Rh and Ir, derived from measurements, the mean absolute error was 0.33 eV (29% of the mean size) in rev-vdW-DF2, 0.49 (43%) in r²SCAN+rVV10, 0.33 (29%) in optB88-vdW and 0.29 (25%) in RPBE. In rev-vdW-DF2, all of them were too strong. RPBE's error is mostly that of NH₃ and two alkanes, which it binds too weakly or not at all. In rev-vdW-DF2, 7 differences between them of over 0.2 eV (0.61 on average) were 25% off, and 100% had the right sign. So rev-vdW-DF2 missed our pass mark (0.2 eV and 25%, with differences under 50% off and 85% right in sign). Trends between faces are barely tested. No measured case had a halogen, a precursor or a large ligand, or was on Mo or a compound. In all 26 whole reactions that were checked against tabulated enthalpies (of metal halides, carbonyls and RuO₄), all four methods put the way from the gaseous precursor to the film too far uphill, by a mean 1.6 to 1.9 eV a molecule (47% to 57% of the mean size). Their spread doesn't show this error, and how it's shared among the steps is unknown."], "members": [{"member": "Al₃Ta(110)", "rev-vdW-DF2": 0.67, "r²SCAN+rVV10": 0.76, "optB88-vdW": 0.66, "RPBE": 0.65}, {"member": "TaSi₂(10-12)", "rev-vdW-DF2": 0.34, "r²SCAN+rVV10": 0.3, "optB88-vdW": 0.36, "RPBE": 0.28}, {"member": "ε-TaN(10-11)", "rev-vdW-DF2": 0.15, "r²SCAN+rVV10": 0.07, "optB88-vdW": 0.09, "RPBE": 0.11}], "agreement": {"margin": 0.05, "all methods but RPBE": {"on_each_member's_sign": {"agree": 3, "disagree": 0}, "on_each_pair's_order": {"agree": 3, "disagree": 0}}, "all methods": {"on_each_member's_sign": {"agree": 3, "disagree": 0}, "on_each_pair's_order": {"agree": 3, "disagree": 0}}, "r²SCAN+rVV10 against rev-vdW-DF2": {"on_each_member's_sign": {"agree": 3, "disagree": 0}, "on_each_pair's_order": {"agree": 3, "disagree": 0}, "mean_difference": -0.01, "mean_absolute_difference_as_percent_of_the_mean_size": 18.1, "mean_absolute_difference_in_changes_between_members_as_percent_of_their_mean_size": 32.7}, "optB88-vdW against rev-vdW-DF2": {"on_each_member's_sign": {"agree": 3, "disagree": 0}, "on_each_pair's_order": {"agree": 3, "disagree": 0}, "mean_difference": -0.0167, "mean_absolute_difference_as_percent_of_the_mean_size": 7.8, "mean_absolute_difference_in_changes_between_members_as_percent_of_their_mean_size": 15.4}, "RPBE against rev-vdW-DF2": {"on_each_member's_sign": {"agree": 3, "disagree": 0}, "on_each_pair's_order": {"agree": 3, "disagree": 0}, "mean_difference": -0.04, "mean_absolute_difference_as_percent_of_the_mean_size": 10.3, "mean_absolute_difference_in_changes_between_members_as_percent_of_their_mean_size": 7.7}}}, {"quantity": "the barrier, as the rise from the reactants to the highest of them, the top and the products, in eV", "methods_and_checks": ["Plane-wave PAW DFT. rev-vdW-DF2 made the structures and vibrations, from starts that learned potentials proposed, and r²SCAN+rVV10, optB88-vdW and RPBE are single points on those structures. optB88-vdW is close kin to rev-vdW-DF2, so their agreement shows little, and RPBE has no dispersion, so it binds large fragments too weakly. A star marks what is adsorbed. Each fragment is alone in its cell on a clean face, where a film that grows is crowded and rough. Energies are electronic, with no zero-point energy unless they say so. Against 15 barriers of small molecules on Ru, Rh, Ir and NiAl, derived from measurements (three are those of functionals that match molecular beams, one of them RPBE), the mean absolute error was 0.41 eV (46% of the mean size) in rev-vdW-DF2, 0.50 (55%) in r²SCAN+rVV10, 0.35 (39%) in optB88-vdW and 0.16 (18%) in RPBE. On average rev-vdW-DF2 put the 7 from the gas 0.56 eV (77%) too low, the 5 splittings on the surface 0.29 eV (31%) too low and the 3 recombinations 0.28 eV (22%) too high. In rev-vdW-DF2, 29 differences between them of over 0.2 eV (0.87 on average) were 58% off, and 86% had the right sign. So rev-vdW-DF2 missed our pass mark (0.2 eV and 25%, with differences under 50% off and 85% right in sign). RPBE met it. Trends between faces are barely tested. No measured case had a halogen, a precursor or a large ligand, or was on Mo or a silicide. In all 26 whole reactions that were checked against tabulated enthalpies (of metal halides, carbonyls and RuO₄), all four methods put the way from the gaseous precursor to the film too far uphill, by a mean 1.6 to 1.9 eV a molecule (47% to 57% of the mean size). Their spread doesn't show this error, and how it's shared among the steps is unknown."], "members": [{"member": "Al₃Ta(110)", "rev-vdW-DF2": 0.8, "r²SCAN+rVV10": 0.89, "optB88-vdW": 0.78, "RPBE": 0.78}, {"member": "TaSi₂(10-12)", "rev-vdW-DF2": 0.72, "r²SCAN+rVV10": 0.84, "optB88-vdW": 0.68, "RPBE": 0.63}, {"member": "ε-TaN(10-11)", "rev-vdW-DF2": 0.63, "r²SCAN+rVV10": 0.55, "optB88-vdW": 0.59, "RPBE": 0.67}], "agreement": {"margin": 0.05, "all methods but RPBE": {"on_each_member's_sign": {"agree": 3, "disagree": 0}, "on_each_pair's_order": {"agree": 2, "disagree": 0, "too_close_to_tell": 1}}, "all methods": {"on_each_member's_sign": {"agree": 3, "disagree": 0}, "on_each_pair's_order": {"agree": 1, "disagree": 0, "too_close_to_tell": 2}}, "r²SCAN+rVV10 against rev-vdW-DF2": {"on_each_member's_sign": {"agree": 3, "disagree": 0}, "on_each_pair's_order": {"agree": 2, "disagree": 0, "too_close_to_tell": 1}, "mean_difference": 0.0433, "mean_absolute_difference_as_percent_of_the_mean_size": 13.5, "mean_absolute_difference_in_changes_between_members_as_percent_of_their_mean_size": 117.6}, "optB88-vdW against rev-vdW-DF2": {"on_each_member's_sign": {"agree": 3, "disagree": 0}, "on_each_pair's_order": {"agree": 3, "disagree": 0}, "mean_difference": -0.0333, "mean_absolute_difference_as_percent_of_the_mean_size": 4.7, "mean_absolute_difference_in_changes_between_members_as_percent_of_their_mean_size": 11.8}, "RPBE against rev-vdW-DF2": {"on_each_member's_sign": {"agree": 3, "disagree": 0}, "on_each_pair's_order": {"agree": 2, "disagree": 0, "too_close_to_tell": 1}, "mean_difference": -0.0233, "mean_absolute_difference_as_percent_of_the_mean_size": 7.0, "mean_absolute_difference_in_changes_between_members_as_percent_of_their_mean_size": 76.5}}}]}